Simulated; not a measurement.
{"formula": "Sc8Ni2In", "space_group": "C2/m", "property": "Bader charges", "method": {"name": "r²SCAN, with Bader's analysis of the density", "program": "our DFT code", "known_error": "In our tests on over 100 crystals, our DFT code's and VASP's mean charges of an element differed by 0.01 e in the median, and by about 0.3 e at most, in perchlorates, where our DFT code's match a calculation with all the electrons."}, "notes": ["Sites are numbered by element in the order of the structure's list, and are given only where an element's atoms differ by 0.05 e or more.", "A Bader charge is not an oxidation state: in a salt it's usually smaller, and in an alloy it also counts how the atoms share the space.", "Our own script averages the atoms' charges, and gives any maximum of the density on a bond between two like atoms of a non-metal or metalloid to those atoms.", "Electrons between the atoms, as in an electride, count as an atom's unless the density has a maximum there.", "The remaining notes are on the crystal's structure and ground state.", "r²SCAN can give a metal moments that are too large, or that the real one lacks, and can choose the wrong order."], "structure": {"cell": {"a": 8.295, "b": 12.425, "c": 4.749, "beta": 102.92}, "sites": [["Sc", "4g", 0, 0.252, 0], ["Sc", "4i", 0.3865, 0, 0.1999], ["Sc", "8j", 0.1966, 0.1291, 0.5767], ["Ni", "4h", 0, 0.316, 0.5], ["In", "2a", 0, 0, 0]], "relaxed_in": "r²SCAN", "starting_structure": "a calculated one from the Alexandria database"}, "values": {"mean_charges_e": {"Sc": 1.11, "Ni": -3.15, "In": -2.62}, "charges_of_unlike_sites_e": {"Sc1": 1.15, "Sc2": 1.01, "Sc3": 1.15}, "mean_basin_volumes_Å3": {"Sc": 15.7, "Ni": 34.6, "In": 43.9}}, "ground_state": {"method": "r²SCAN", "program": "our DFT code", "energy_above_hull_meV_per_atom": 92, "magnetic_order": "ferromagnetic"}, "run_times": {"this_property": ["Our DFT code, r²SCAN single point with Bader charges (11 atoms, 384 k-points, spin-polarised): 2.2 min on 16 vCPUs (Intel Xeon)."]}}